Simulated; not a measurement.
{"formula": "VCrP", "space_group": "Ima2", "property": "relaxed structure and formation energy", "method": {"name": "r²SCAN", "program": "dft", "known_error": "On magnetic metals in our tests, it missed measured formation enthalpies by 0.08 eV per atom and volumes by 2% on average. Its competing phases and elements may have used any of our builds. Put on one zero, their energies agreed within 0.13 meV per atom in nine of ten, but about one magnetic run in fifty ended in another state."}, "notes": ["A learned potential took the relaxation's first steps, and DFT finished it. No distortion of lower symmetry was looked for, except any that an order of spins or orbitals brings, so the crystal may be unstable against one.", "The hull is built from a list of measured and predicted phases of these elements, in the same method. Most of those were relaxed by a learned potential and then loosely by DFT, which in a few left the potential's cell as it was.", "In our tests the cohesive energies of 22 transition metals missed by 0.4 eV per atom on average, and a compound carries its elements' errors in proportion.", "The states at the Fermi level are averaged over about 0.1 eV.", "A label such as V1 counts that element's sites, in the structure's order.", "The formation energy is relative to bcc V, antiferromagnetic bcc Cr and black P (measured enthalpies usually start from red P or else from white P, which lies higher).", "r²SCAN puts the magnetic metals Cr, Fe and Co too low in energy beside many of their compounds, so one that has been made can seem unstable, most of all where that element is among its competing phases. In our tests, the formation energies of CoSb, Co₂P, Zr₂Co, HfCo₂, FeGe, FeSi and Cr₃Si lay about 0.1 to 0.2 eV per atom above measured ones, but those of Pt's alloys with Cr or Fe (CrPt₃, FePt, FePt₃ and Fe₃Pt) lay about as far below."], "caution": "Some of these results are doubtful; see the notes after them.", "values": {"formation_energy_eV_per_atom": -0.638, "energy_above_hull_meV_per_atom": 15, "cohesive_energy_eV_per_atom": 4.49, "band_gap_eV": 0.0, "states_at_fermi_level_per_eV_per_atom": 0.56, "unenhanced_sommerfeld_coefficient_mJ_per_K2_per_mol_of_atoms": 1.32, "density_g_per_cm3": 6.23, "volume_Å3_per_atom": 11.89, "magnetic_order": "ferrimagnetic", "kind_of_order_is_decided_in_this_method": false, "net_moment_μB_per_formula_unit": 0.05, "dimensions_of_bonding": 3, "is_polar": true, "nearest_neighbours_Å": {"Cr–P": 2.26, "V–P": 2.42}, "neighbours": {"V1": "5 P (2 at 2.47, 2 at 2.48 and 1 at 2.50 Å), 6 Cr (2 at 2.60, 2 at 2.66 and 2 at 2.84 Å) and 6 V at 3.14 to 3.33 Å", "V2": "5 P (1 at 2.42, 2 at 2.43 and 2 at 2.50 Å), 6 Cr (2 at 2.71, 2 at 2.81 and 2 at 2.89 Å) and 6 V at 3.14 to 3.33 Å", "V3": "5 P (2 at 2.47, 2 at 2.50 and 1 at 2.66 Å), 6 Cr (2 at 2.57, 2 at 2.60 and 2 at 2.69 Å) and 6 V (3 at 3.24, 2 at 3.28 and 1 at 3.29 Å)", "Cr1": "4 P (2 at 2.28 and 2 at 2.33 Å), 6 V (2 at 2.66, 2 at 2.69 and 2 at 2.81 Å) and 2 Cr at 2.74 Å [CrP₄ tetrahedron, angles 91 to 121°]", "Cr2": "4 P (1 at 2.26, 1 at 2.28 and 2 at 2.36 Å), 6 V at 2.57 to 2.89 Å and 3 Cr (1 at 2.73, 1 at 2.74 and 1 at 2.84 Å)", "P1": "6 Cr (2 at 2.26 and 4 at 2.28 Å) and 3 V (1 at 2.42, 1 at 2.50 and 1 at 2.66 Å)", "P2": "3 Cr (1 at 2.33 and 2 at 2.36 Å) and 6 V at 2.43 to 2.50 Å"}, "lowest_mixture_of_other_formulas": [{"formula": "V12P7", "space_group": "P-6", "share_of_atoms": 0.528, "formation_energy_eV_per_atom": -0.916, "structure_is_from": "the Materials Project"}, {"formula": "Cr2P", "space_group": "P-62m", "share_of_atoms": 0.417, "formation_energy_eV_per_atom": -0.406, "structure_is_from": "the Materials Project"}, {"formula": "Cr", "share_of_atoms": 0.056}], "energy_above_that_mixture_meV_per_atom": 15}, "structure": {"cell": {"a": 6.469, "b": 10.69, "c": 6.191}, "sites": [["V", "4b", 0.25, 0, 0], ["V", "4b", 0.25, 0.213, 0.3926], ["V", "4b", 0.25, 0.6988, 0.8948], ["Cr", "4a", 0, 0, 0.3406], ["Cr", "8c", 0.0304, 0.6265, 0.2235], ["P", "4b", 0.25, 0.0203, 0.5976], ["P", "8c", 0.0012, 0.6664, 0.5971]], "relaxed_in": "r²SCAN", "before_relaxation": {"source": "a calculated one from the Alexandria database", "space_group": "Ima2", "cell": {"a": 6.447, "b": 10.788, "c": 6.225}, "sites": [["V", "4b", 0.25, 0.0022, 0], ["V", "4b", 0.25, 0.2097, 0.3929], ["V", "4b", 0.25, 0.6968, 0.8908], ["Cr", "4a", 0, 0, 0.339], ["Cr", "8c", 0.0277, 0.6274, 0.2213], ["P", "4b", 0.25, 0.0181, 0.5988], ["P", "8c", 0.0017, 0.6672, 0.5933]]}}, "notes_on_the_results": {"notes": ["Another order lies about as low in the rougher runs, and the net moment is small, so the kind of order isn't decided.", "Through its 5 P, each V shares edges with 6 V and 6 Cr, and corners with 10 V (V–P–V 113 to 139°) and 6 Cr. Through its 4 P, each Cr shares edges with 6 V and 2 Cr, and corners with 6 V and 10 Cr (Cr–P–Cr 78 to 148°).", "Another structure of this formula, one built by analogy in space group Pnma, lies 1 meV per atom above the crystal, which counts as a tie, and its volume is about 3% larger.", "The relaxed crystal is itself among the listed phases, one from Alexandria.", "DFT often gives a metal weak moments that the real one lacks, so this one's may not be real."]}, "run_times": {"relaxation_and_ground_state": ["The learned potential PET-OMat, first guess at the structure, which DFT may not use (18 atoms): 10 s on 4 vCPUs (AMD EPYC).", "r²SCAN single point, 10 runs (spin-polarised): from 4.1 min (18 atoms, 48 k-points) to 72 min (18 atoms, 240 k-points, light settings) on 4 vCPUs, summing to 6.1 h.", "r²SCAN single point, 15 runs (18 atoms, spin-polarised, light settings): from 71 s to 8.4 min (both of those: 240 k-points) on 16 vCPUs, summing to 62 min.", "r²SCAN single point, 11 runs (spin-polarised, light settings): from 28 s to 2.0 min (both of those: 18 atoms, 240 k-points) on one H100 GPU, summing to 15 min.", "r²SCAN single point, 13 runs (spin-polarised, light settings): from 2.6 min to 6.5 min (both of those: 18 atoms, 240 k-points) on 32 vCPUs, summing to 58 min.", "r²SCAN relaxation, 2 runs (spin-polarised): 7 s (18 atoms, 180 k-points, 9 steps) and 8 s (36 atoms, 90 k-points, 7 steps) on one H100 GPU.", "r²SCAN relaxation, 2 runs (18 atoms, 180 k-points): 47 s (7 steps) and 5.0 min (spin-polarised, 11 steps) on 4 vCPUs.", "r²SCAN relaxation (36 atoms, 90 k-points, spin-polarised, 7 steps): 8.3 min on 16 vCPUs (AMD EPYC).", "r²SCAN single point, 10 runs (18 atoms): from 20 s (240 k-points, light settings) to 7.0 min (180 k-points, spin-polarised, light settings) on 4 vCPUs, summing to 26 min.", "r²SCAN single point (36 atoms, 216 k-points, spin-polarised): 2.0 min on 16 vCPUs (Intel Xeon).", "r²SCAN single point, with its SCF unconverged, 15 runs (spin-polarised, light settings): from 6.7 min (18 atoms, 180 k-points) to 47 min (36 atoms, 120 k-points) on 4 vCPUs, summing to 5.9 h.", "r²SCAN single point, with its SCF unconverged, 6 runs (18 atoms, 240 k-points, spin-polarised, light settings): 5.0 to 24 min each on 16 vCPUs, summing to 60 min.", "r²SCAN single point with band energies (18 atoms, 432 k-points, bands at 185 k-points, spin-polarised): 6 s on one H100 GPU.", "Together these used 117 vCPU-hours and 15 min of an H100."]}}